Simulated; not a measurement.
{"formula": "BaIn2Se4", "space_group": "Fddd", "property": "point defect", "of": {"defect": "N on Se's site", "site": ["Se", "32h", 0.0043, 0.0927, 0.2488]}, "method": {"name": "HSE06 supercell at one k-point, with the atoms held where r²SCAN+rVV10 left them after a search in PBEsol, and corrected for its size", "program": "VASP 6.6.1, with our DFT code for the band gap and the permittivities, and pydefect 0.10.1 for the correction"}, "notes": ["Only the nearest neighbours are listed, so longer bonds may be left out.", "The remaining notes are on the crystal's structure and ground state.", "The gap in r²SCAN+rVV10 is typically 20 to 30% too narrow, by our tests."], "caution": "Some of these results are doubtful; see the notes after them.", "values": {"host_band_gap_eV": 2.67, "stable_charges": [0, -1], "transition_levels": [{"charges": "0/-1", "above_valence_band_eV": 0.97, "below_conduction_band_eV": 1.7}]}, "structure": {"origin_choice": 2, "cell": {"a": 13.639, "b": 22.529, "c": 22.768}, "sites": [["Ba", "8a", 0.125, 0.125, 0.125], ["Ba", "8b", 0.125, 0.125, 0.625], ["Ba", "16g", 0.125, 0.125, 0.3726], ["In", "32h", 0.0868, 0.3043, 0.2498], ["In", "32h", 0.1245, 0.2613, 0.7507], ["Se", "32h", 0.001, 0.25, 0.3372], ["Se", "32h", 0.0014, 0.2504, 0.6633], ["Se", "32h", 0.0043, 0.0927, 0.2488], ["Se", "32h", 0.0166, 0.0853, 0.7512]], "relaxed_in": "r²SCAN+rVV10", "starting_structure": "a calculated one from the Materials Project"}, "ground_state": {"method": "r²SCAN+rVV10", "program": "our DFT code", "energy_above_hull_meV_per_atom": 0, "magnetic_order": "none"}, "notes_on_the_results": {"notes": ["Charges from +1 to −1 were calculated, in a supercell of 56 atoms whose images lie 13.2 Å apart. There, at one mean-value k-point, away from Γ, VASP relaxed ten defect structures with PBEsol, and then, with r²SCAN+rVV10, the best at each charge that the defect held. A relaxation stops, often at its first step in the second functional, once it is predicted to gain under 4 meV more in the first or 8 meV in the second, and that gain is counted. One that runs out of steps may have up to 50 meV left. The size correction (after Kumagai and Oba) uses a static permittivity of 8.0 to 10.6 by axis. Of three sites it is on the one that is lowest at a charge of −1, by 0.09 and 0.48 eV in PBEsol. Its other charges were started only there, and on another site its levels may differ. Of the four sites that Se has, only three were calculated.", "VASP then ran HSE06 on two of the defect's structures and on the perfect cell, with the atoms held. Those are the states that were stable in r²SCAN or might become so, and the hybrid hasn't tested any other charge. The valence-band top is the perfect cell's highest level, moved by r²SCAN's step from its k-point to the true top, and the gap of 2.7 eV is HSE06's by our DFT code.", "As the Fermi level rises through the gap, the defect's charge goes from 0 to −1. (0/−1) lies 0.97 eV above the valence-band top and 1.70 eV below the conduction-band bottom. No positive state was found to be stable in the gap.", "Counting from the valence-band top, the study from r²SCAN+rVV10's energies, in the same gap, has (0/−1) at 0.86 eV.", "At a charge of −1, it has 2 In at 2.09 to 2.12 Å and 2 Ba at 2.85 Å, where Se had 2 In at 2.55 to 2.63 Å and 2 Ba at 3.34 Å. At a charge of 0, with one unpaired electron and 85% of the atoms' spin on one N, it has 2 In at 2.15 to 2.19 Å and 2 Ba at 3.24 to 3.28 Å, where Se had 2 In at 2.55 to 2.63 Å and 2 Ba at 3.34 Å, and lies 0.3 Å off the site.", "HSE06 often makes so wide a gap too narrow, by a few tenths of an eV or, in the widest, by over 2 eV, so levels may lie further from one edge or both than is given, and one just inside the true gap may be missed."], "on_the_method": {"known_error": "Only two deep acceptors' levels were checked, which were 0.06 and 0.13 eV deeper than measured."}}, "run_times": {"this_property": ["Our DFT code, r²SCAN single point, 2 runs (56 atoms): 13 s (9 k-points) and 30 s (3×3×3 k-mesh) on 16 vCPUs (AMD EPYC).", "Our DFT code, r²SCAN single point with band energies, 3 runs (56 atoms): from 22 s (9 k-points, bands at 4 k-points) to 35 s (3×3×3 k-mesh, bands at 4 k-points) on 16 vCPUs (AMD EPYC), summing to 90 s.", "Our DFT code, HSE06 single point (56 atoms, 3 k-points): 6.6 min on 32 vCPUs (AMD EPYC).", "Our DFT code, r²SCAN DFPT Γ-point phonons, permittivity and Born charges with their ground state (56 atoms, 2×2×2 k-mesh, further k-points of its own for the field's response): 9.4 min on 16 vCPUs (AMD EPYC).", "pydefect, finite-size charge corrections, 11 runs: 2 to 3 s each on 4 vCPUs (AMD EPYC), summing to 23 s.", "Its runs, timed or not, include those on the perfect crystal, and the semilocal search for the defect's structures."]}}